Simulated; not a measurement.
{"material": "amorphous Zr₀.₆Ba₀.₄O₁.₁₆N₀.₂₉ on GaN", "family": "amorphous insulators on GaN and silicon carbide", "design": {"channel": "GaN", "host": "Zr", "guest": "Ba", "share": 0.4, "nitrogen": 0.2}, "what": "one cell of amorphous Zr₀.₆Ba₀.₄O₁.₁₆N₀.₂₉", "formula": "Ba16Zr24N12O46", "method": "Quenched from the melt with the learned potential PET-MAD, which also gave the vibrations, and relaxed with its cell in r²SCAN (our DFT code). The gap with vibrations is from one snapshot, so its difference from the gap at rest is noisy. A gap is at Γ. It passes over one filled level for every 20 anions, and up to as many empty ones that are spread over fewer than ten atoms. The optical permittivity is from r²SCAN in VASP.", "check_against_measurements": {"summary": "Barriers for holes were compared with 18 photoemission values from three groups, mostly of simple oxides on GaN. A change of insulator within one group's values was 0.63 eV off, against 1.03 eV for predicting no change, but among the metal oxides alone it was hardly better than predicting no change. Barriers for electrons failed the same check (1.6 eV off, no better than no change), and oxynitrides, the interface's own dipole and the other properties are unchecked.", "properties": {"barrier for holes": {"bar": "missed, with an error in a change of 0.63 eV, where 0.5 was allowed and predicting no change gives 1.03", "least_change_taken_as_resolved": "0.65 eV"}}, "failed": {"barrier for electrons": "an error in a change of 1.63 eV, against a bar of 0.50 and 1.60 for predicting no change"}}, "known_limit": "Against 12 measured cases on GaN and SiC, ten of this method's conduction edges were within about 0.8 eV, as often high as low. MgO's was about 3 eV too low, and that of an oxide of Al and Ti 1.5 eV too high. So a change in the barrier for electrons between insulators was no better than predicting none.", "caveats": ["By our own rule, a cell is partly crystallised if its cations' strongest Bragg peak is over half a perfect crystal's. Glassy ones have 0.15 to 0.4 of it, and some lie between.", "The hybrid's gaps of these glasses can miss those of real films by about 2 eV either way. Silica's is 9.9 eV against a measured 8.9 (Afanas'ev and Stesmans, 2000), and MgO's barriers on GaN are 2.3 eV for holes and 0.1 for electrons, against a measured 1.2 and 2.8 (Supardan and colleagues, 2019)."], "quench_ps": 13.8, "partly_crystallised": false, "density_g_cm3": 4.971, "optical_permittivity_zz": 4.222, "gap_ev": {"r2scan": 2.925, "hse06": 3.691, "dielectric_dependent_pbe0": 4.327, "dielectric_dependent_pbe0_with_vibrations": 4.035}, "cations": {"Ba": {"anions_around": 5.562, "median_bond_angstrom": 2.726}, "Zr": {"anions_around": 5.542, "median_bond_angstrom": 2.11}}, "largest_force_left_ev_angstrom": 0.044, "structure_from_learned_potential": {"lattice_angstrom": [[12.067, 0.0, 0.0], [0.0, 12.067, 0.0], [0.0, 0.0, 12.067]], "sites_fractional": [["Ba", 0.6469, 0.3374, 0.3981], ["O", 0.6078, 0.8348, 0.0544], ["N", 0.381, 0.6479, 0.3857], ["Zr", 0.3343, 0.6289, 0.9832], ["Ba", 0.9447, 0.9925, 0.8343], ["Zr", 0.6318, 0.176, 0.8077], ["Zr", 0.9628, 0.4339, 0.2546], ["Zr", 0.4321, 0.7219, 0.736], ["O", 0.9297, 0.0465, 0.6058], ["N", 0.7014, 0.2691, 0.9335], ["O", 0.3472, 0.6855, 0.1457], ["Zr", 0.4897, 0.5995, 0.5099], ["N", 0.6587, 0.2585, 0.6446], ["Zr", 0.7395, 0.8382, 0.1589], ["N", 0.3509, 0.5978, 0.6246], ["Zr", 0.3766, 0.3334, 0.0972], ["Zr", 0.2084, 0.4992, 0.6572], ["O", 0.4637, 0.5195, 0.9537], ["Ba", 0.0808, 0.7228, 0.7931], ["Zr", 0.8358, 0.6117, 0.1269], ["O", 0.3707, 0.867, 0.676], ["O", 0.5066, 0.4342, 0.5659], ["Zr", 0.0392, 0.6216, 0.407], ["O", 0.8725, 0.7676, 0.0698], ["Zr", 0.7783, 0.5811, 0.3917], ["Ba", 0.8613, 0.855, 0.5805], ["O", 0.7133, 0.5454, 0.0284], ["O", 0.5416, 0.3503, 0.0897], ["Zr", 0.0351, 0.1812, 0.0991], ["Ba", 0.4259, 0.2434, 0.6069], ["Ba", 0.2532, 0.7937, 0.5154], ["O", 0.1572, 0.6534, 0.0054], ["Zr", 0.2989, 0.0687, 0.1012], ["O", 0.129, 0.1816, 0.7953], ["Ba", 0.4793, 0.8228, 0.2727], ["Ba", 0.1108, 0.8253, 0.1475], ["O", 0.4994, 0.0694, 0.7141], ["Ba", 0.6812, 0.1533, 0.1067], ["O", 0.3495, 0.4508, 0.2221], ["N", 0.7253, 0.6942, 0.2335], ["Ba", 0.9324, 0.4812, 0.6326], ["O", 0.9439, 0.4746, 0.418], ["O", 0.9154, 0.2761, 0.6376], ["O", 0.5349, 0.354, 0.8079], ["O", 0.4204, 0.7572, 0.9107], ["Zr", 0.6335, 0.4143, 0.9409], ["Zr", 0.0991, 0.4929, 0.9874], ["O", 0.0183, 0.276, 0.2431], ["O", 0.6847, 0.9788, 0.5644], ["N", 0.7416, 0.502, 0.5422], ["O", 0.1549, 0.7212, 0.3312], ["O", 0.1189, 0.907, 0.736], ["Zr", 0.2771, 0.5988, 0.2722], ["O", 0.3165, 0.2234, 0.9731], ["Zr", 0.5228, 0.9096, 0.9332], ["Ba", 0.8993, 0.2975, 0.8613], ["N", 0.3444, 0.2052, 0.2054], ["N", 0.7035, 0.9577, 0.2697], ["O", 0.7791, 0.1117, 0.7709], ["O", 0.6052, 0.5659, 0.3825], ["N", 0.3343, 0.9732, 0.2396], ["O", 0.764, 0.1616, 0.436], ["O", 0.527, 0.7528, 0.5767], ["O", 0.3791, 0.9743, 0.9828], ["O", 0.1026, 0.6295, 0.5701], ["Zr", 0.5316, 0.9322, 0.6233], ["O", 0.6019, 0.0535, 0.9323], ["Ba", 0.0939, 0.1716, 0.5881], ["Ba", 0.7222, 0.6897, 0.8487], ["O", 0.5514, 0.5875, 0.7383], ["Ba", 0.554, 0.5562, 0.1817], ["N", 0.0941, 0.4664, 0.8227], ["Ba", 0.2746, 0.0152, 0.7999], ["O", 0.7913, 0.4594, 0.2585], ["O", 0.945, 0.6193, 0.257], ["O", 0.3003, 0.6091, 0.8202], ["Zr", 0.654, 0.0408, 0.4034], ["O", 0.2614, 0.4467, 0.0047], ["O", 0.4882, 0.9759, 0.4549], ["Zr", 0.6531, 0.429, 0.6657], ["O", 0.2905, 0.1489, 0.4608], ["O", 0.7464, 0.4665, 0.8067], ["O", 0.8847, 0.7885, 0.7754], ["N", 0.1327, 0.0453, 0.0857], ["Zr", 0.4231, 0.4805, 0.7853], ["O", 0.1623, 0.3929, 0.5465], ["N", 0.3012, 0.3717, 0.7411], ["Ba", 0.2134, 0.3203, 0.3504], ["O", 0.0824, 0.3088, 0.9999], ["O", 0.1245, 0.504, 0.2949], ["Zr", 0.3896, 0.0929, 0.3417], ["O", 0.5709, 0.847, 0.7787], ["O", 0.9562, 0.4843, 0.0843], ["Zr", 0.2068, 0.3045, 0.867], ["O", 0.8968, 0.1395, 0.0338], ["O", 0.8935, 0.6898, 0.4577], ["Zr", 0.8047, 0.1602, 0.6045], ["O", 0.5498, 0.1575, 0.338]]}, "structure_after_r2scan": {"lattice_angstrom": [[12.344, -0.315, 0.298], [-0.315, 11.975, 0.111], [0.298, 0.111, 11.973]], "sites_fractional": [["Ba", 0.6745, 0.3355, 0.3936], ["O", 0.6048, 0.8159, 0.0532], ["N", 0.3855, 0.647, 0.3737], ["Zr", 0.3372, 0.6093, 0.9867], ["Ba", 0.9211, 0.9718, 0.8656], ["Zr", 0.6351, 0.1678, 0.8095], ["Zr", 0.9756, 0.4574, 0.2396], ["Zr", 0.4206, 0.7163, 0.736], ["O", 0.9335, 0.0403, 0.6033], ["N", 0.696, 0.2655, 0.9346], ["O", 0.3679, 0.6896, 0.1332], ["Zr", 0.4835, 0.6027, 0.5038], ["N", 0.6716, 0.2555, 0.6414], ["Zr", 0.7342, 0.8365, 0.1545], ["N", 0.3483, 0.5899, 0.6209], ["Zr", 0.3837, 0.3391, 0.0929], ["Zr", 0.2131, 0.4819, 0.6767], ["O", 0.4622, 0.4986, 0.9575], ["Ba", 0.0702, 0.7206, 0.7671], ["Zr", 0.8355, 0.6128, 0.114], ["O", 0.3554, 0.8634, 0.6813], ["O", 0.508, 0.4398, 0.5985], ["Zr", 0.0376, 0.6591, 0.3822], ["O", 0.8577, 0.7765, 0.0487], ["Zr", 0.78, 0.59, 0.3863], ["Ba", 0.844, 0.8523, 0.5704], ["O", 0.7135, 0.5436, 0.0235], ["O", 0.5462, 0.3531, 0.0992], ["Zr", 0.0283, 0.182, 0.103], ["Ba", 0.4337, 0.2303, 0.618], ["Ba", 0.2757, 0.8038, 0.4879], ["O", 0.173, 0.6256, 0.0189], ["Zr", 0.2983, 0.0737, 0.1265], ["O", 0.1612, 0.1429, 0.8001], ["Ba", 0.4656, 0.8458, 0.2439], ["Ba", 0.0881, 0.8177, 0.1023], ["O", 0.5004, 0.0671, 0.7327], ["Ba", 0.6707, 0.1493, 0.1127], ["O", 0.3377, 0.4634, 0.1969], ["N", 0.7322, 0.69, 0.2287], ["Ba", 0.945, 0.4837, 0.6132], ["O", 0.939, 0.51, 0.4015], ["O", 0.9223, 0.2735, 0.6359], ["O", 0.5366, 0.3451, 0.8096], ["O", 0.3987, 0.7591, 0.909], ["Zr", 0.6289, 0.4103, 0.9436], ["Zr", 0.1018, 0.4787, 0.9694], ["O", 0.0249, 0.2979, 0.2309], ["O", 0.6761, 0.9754, 0.5662], ["N", 0.7497, 0.5116, 0.5409], ["O", 0.1719, 0.7408, 0.3036], ["O", 0.0962, 0.8719, 0.8943], ["Zr", 0.2765, 0.6129, 0.2601], ["O", 0.3352, 0.2055, 0.9808], ["Zr", 0.5188, 0.8976, 0.9421], ["Ba", 0.8912, 0.3004, 0.8604], ["N", 0.3501, 0.2173, 0.2151], ["N", 0.6819, 0.9522, 0.267], ["O", 0.7802, 0.1095, 0.7717], ["O", 0.605, 0.5524, 0.387], ["N", 0.3283, 0.989, 0.2728], ["O", 0.7709, 0.1531, 0.4338], ["O", 0.5125, 0.7573, 0.5687], ["O", 0.394, 0.9647, 0.0295], ["O", 0.0883, 0.6824, 0.5363], ["Zr", 0.5231, 0.9352, 0.6326], ["O", 0.6102, 0.0381, 0.9359], ["Ba", 0.1042, 0.1778, 0.6031], ["Ba", 0.7137, 0.6885, 0.8445], ["O", 0.5423, 0.6027, 0.7497], ["Ba", 0.5512, 0.5648, 0.1876], ["N", 0.083, 0.4909, 0.8051], ["Ba", 0.2693, 0.9737, 0.8496], ["O", 0.805, 0.4739, 0.2496], ["O", 0.9707, 0.6385, 0.2114], ["O", 0.3128, 0.5877, 0.8217], ["Zr", 0.6487, 0.0408, 0.4054], ["O", 0.256, 0.4186, 0.9901], ["O", 0.481, 0.0012, 0.476], ["Zr", 0.6622, 0.4244, 0.6636], ["O", 0.2937, 0.1756, 0.4711], ["O", 0.7407, 0.4701, 0.8044], ["O", 0.8836, 0.7851, 0.761], ["N", 0.1358, 0.063, 0.1057], ["Zr", 0.4329, 0.4689, 0.7739], ["O", 0.146, 0.3999, 0.5566], ["N", 0.2986, 0.3562, 0.7454], ["Ba", 0.2077, 0.3324, 0.3516], ["O", 0.0762, 0.2922, 0.9739], ["O", 0.1263, 0.5192, 0.2973], ["Zr", 0.394, 0.1145, 0.3555], ["O", 0.5595, 0.8438, 0.7792], ["O", 0.957, 0.4799, 0.0643], ["Zr", 0.2249, 0.2687, 0.883], ["O", 0.8918, 0.1247, 0.0476], ["O", 0.8878, 0.7222, 0.4136], ["Zr", 0.8148, 0.1534, 0.6035], ["O", 0.5614, 0.1642, 0.3349]]}, "run_times": ["r²SCAN and HSE06 on the channel's crystal in our DFT code (4 atoms): 11 s on 16 vCPUs (Intel Xeon).", "melt, quench and vibrations of the glass with PET-MAD, 6 runs (98 atoms): 1,295 to 1,901 s each on 4 vCPUs (AMD EPYC).", "r²SCAN relaxation of the glass in our DFT code, 6 runs (98 atoms): 271 to 665 s each on 16 vCPUs (Intel Xeon).", "levels of the glass in our DFT code, once with HSE06 and twice with dielectric-dependent PBE0, 6 runs (98 atoms): 406 to 745 s each on 16 vCPUs (Intel Xeon).", "melt and quench of the insulator on the channel with PET-MAD, 10 runs (279 atoms): 541 to 3,741 s each on 16 vCPUs (AMD EPYC, Intel Xeon).", "r²SCAN relaxation of the stack in our DFT code, 10 runs (369 atoms): 505 to 1,598 s each on 16 vCPUs (Intel Xeon)."]}